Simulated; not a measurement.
{"formula": "TiV2W", "space_group": "P4/mmm", "property": "Bader charges", "method": {"name": "r²SCAN, with Bader's analysis of the density", "program": "our DFT code", "known_error": "In our tests on over 100 crystals, our DFT code's and VASP's mean charges of an element differed by 0.01 e in the median, and by about 0.3 e at most, in perchlorates, where our DFT code's match a calculation with all the electrons."}, "notes": ["A Bader charge is not an oxidation state: in a salt it's usually smaller, and in an alloy it also counts how the atoms share the space.", "Our own script averages the atoms' charges, and gives any maximum of the density on a bond between two like atoms of a non-metal or metalloid to those atoms.", "Electrons between the atoms, as in an electride, count as an atom's unless the density has a maximum there.", "The values leave out spin–orbit coupling.", "The remaining notes are on the crystal's structure and ground state.", "r²SCAN can give a metal moments that are too large, or that the real one lacks, and can choose the wrong order."], "caution": "The crystal's structure or ground state is in some doubt; see the notes after the results.", "values": {"mean_charges_e": {"Ti": 0.94, "V": 0.26, "W": -1.47}, "mean_basin_volumes_Å3": {"Ti": 11.2, "V": 12.9, "W": 22.5}}, "structure": {"cell": {"a": 4.368, "c": 3.122}, "sites": [["Ti", "1a", 0, 0, 0], ["V", "2e", 0, 0.5, 0.5], ["W", "1c", 0.5, 0.5, 0]], "relaxed_in": "r²SCAN", "starting_structure": "a calculated one from the Alexandria database"}, "ground_state": {"method": "r²SCAN", "program": "our DFT code", "energy_above_hull_meV_per_atom": 46, "magnetic_order": "ferromagnetic", "kind_of_order_is_decided_in_this_method": false}, "notes_on_the_results": {"notes": ["The remaining notes are on the crystal's structure and ground state.", "Another structure of this formula, one built by analogy with a form of TiWMn₂, in space group Fm-3m, lies 21 meV per atom below the crystal.", "The magnetic order is undecided, since the lowest states are too close to rank with confidence."]}, "run_times": {"this_property": ["Our DFT code, r²SCAN single point with Bader charges (4 atoms, 4,032 k-points, spin-polarised): 93 s on 4 vCPUs (Intel Xeon)."]}}